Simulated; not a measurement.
{"formula": "Mg2Pd8Sb", "space_group": "C2/m", "property": "optical response and colour of a metal", "method": {"name": "r²SCAN", "program": "dft", "known_error": "In our tests on 21 metals, its reflectance near 633 nm missed the measured one by 4 percentage points in the median, but by 19 to 28 in copper, TiN and AuAl₂, and in an earlier test by 38 in VN."}, "notes": ["The spectrum is that of independent particles, without local fields or spin–orbit coupling. The free electrons' damping isn't calculated, but taken as 0.1 eV. The transitions between bands are smeared by 0.1 eV, and their lifetimes, which would smooth peaks and dips, are left out.", "A reflectance is a flat surface's at normal incidence, and the colour is that of its mirror reflection in daylight. They and ε are means over polarisations. The film is free-standing and has that mean ε, and the sunlight is AM1.5G. The sphere is far smaller than the wavelength, and a value for a range is a mean over photon energy.", "The lowest plasmon is taken as the first energy at which ε₁ rises through zero with an ε₂ under 2, or under 5 if that zero is sharp."], "structure": {"cell": {"a": 14.161, "b": 4.13, "c": 6.075, "beta": 104.04}, "sites": [["Mg", "4i", 0.281, 0, 0.3459], ["Pd", "4i", 0.0942, 0, 0.4554], ["Pd", "4i", 0.1764, 0, 0.9158], ["Pd", "4i", 0.3492, 0, 0.7963], ["Pd", "4i", 0.4603, 0, 0.2656], ["Sb", "2a", 0, 0, 0]], "relaxed_in": "r²SCAN", "starting_structure": "a calculated one from the Alexandria database"}, "values": {"unscreened_plasma_energy_of_free_electrons_eV": 4.35, "least_unscreened_plasma_energy_over_polarisations_eV": 3.7, "polarisation_of_plasmon_and_onset": "in the direction in which the crystal conducts best", "lowest_plasmon_eV": null, "interband_onset_eV": null, "reflectance_percent": {"450 nm": 53, "550 nm": 58, "633 nm": 61, "650 nm": 61}, "permittivity_at_633_nm": {"ε1": -7.2, "ε2": 18}, "interband_ε2": {"0.5 eV": 98, "0.75 eV": 50, "1 eV": 34, "1.25 eV": 25, "1.5 eV": 23, "2 eV": 17, "3 eV": 9.8, "5 eV": 5.7}, "plasmonic_quality_−ε1/ε2_at_633_nm": 0.41, "colour_CIELAB": {"L*": 81, "a*": 0, "b*": 5, "C*": 5}, "sunlight_absorbed_by_an_opaque_piece_percent": 36, "daylight_through_a_10_nm_film_percent": 28, "width_of_hyperbolic_range_eV": 0.0, "absorption_of_a_small_sphere_in_water_um2_per_um3": {"400 to 700 nm": 21, "700 to 1350 nm": 5.1}, "mean_interband_ε2_from_800_to_2500_nm": 40}, "ground_state": {"method": "r²SCAN", "program": "dft", "energy_above_hull_meV_per_atom": 25, "magnetic_order": "none"}, "notes_on_the_results": {"notes": ["The free electrons' plasma energy is 4.35 eV (5.1 at 6° from c, 4.1 nearly perpendicular to the bc plane and 3.7 along b). The plasmon is given for light polarised in the direction in which the crystal conducts best. That polarisation's ε₁ first rises through zero at 7.66 eV, but with an ε₂ of 3.2 that is too damped to count as a plasmon. With such a loss a zero counts only if its width is under a fifth of its energy, and this one's width is more than that energy. That polarisation has no plasmon up to 24 eV.", "For light polarised in the direction in which the crystal conducts best, the ε₂ of the transitions between bands is already over 1 at 0.3 eV, the lowest energy that is looked at, so no onset is given.", "At 633 nm, depending on the polarisation, the reflectance runs from 58 to 63%, a contrast of 5 points.", "The absorption of a small sphere of it in water has no strong, clear peak between 0.5 and 5 eV, but rises to 74 μm² per μm³ by 5 eV. The sphere's plasmon needs ε₁ near −3.5 and a small ε₂.", "From 6.99 eV to 7.69 eV, ε₁ is negative for one polarisation and positive for another. But to count as hyperbolic it has to be larger in size than ε₂ in both, and no such range is 0.05 eV wide. Within that stretch it comes nearest at 7.14 eV, where ε is −0.10 + 3.2i at 3° from a and 0.09 + 3.1i along b."]}, "run_times": {"this_property": ["r²SCAN single point with independent-particle optics (11 atoms, 392 k-points, 196-point k-mesh for the optics, 184 bands, k·p interpolation between the k-points): 63 s on 16 vCPUs (AMD EPYC)."]}}